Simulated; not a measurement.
{"material": "amorphous Si₇₆B₂₄ oxynitride with 62% N", "nominal_atomic_percent": {"B": 9.86, "N": 36.54, "O": 22.39, "Si": 31.21}, "how_its_cells_were_made": "The learned potential PET-MAD-S 1.6 cooled 6 melts of about 100 atoms (starting temperature 3800 to 4400 K) at 110 to 120 K/ps, with its pressure corrected to DFT's, to 45% of their starting temperature, and then to 300 K in a few ps. VASP, in r²SCAN+rVV10 without spin, then relaxed each glass's atoms and volume at 0 K. Springs kept the hot anions from pairing. So fast a quench leaves more disorder than a real glass has, and the composition may really crystallise or unmix.", "caution": "Some of these results are doubtful; see the notes after them.", "cell": "Number 3 of 6. One cell's values scatter about the glass's.", "atoms_in_the_cell": {"B": 10, "N": 36, "O": 23, "Si": 31}, "structure": {"method": "A learned potential's quench, last relaxed in r²SCAN+rVV10 by our DFT code.", "cubic_cell_side_angstrom": 10.618, "positions_angstrom": {"B": [[10.48, 4.2, 0.51], [8.5, 2.9, 1.56], [0.69, 5.81, 4.3], [7.45, 7.1, 4.46], [5.67, 3.78, 3.44], [7.65, 4.86, 0.6], [0.68, 8.05, 3.13], [1.48, 6.01, 10.22], [10.59, 7.59, 9.13], [4.33, 9.5, 6.17]], "N": [[3.49, 10.47, 6.25], [0.99, 4.56, 7.3], [7.69, 1.98, 5.97], [4.48, 2.83, 0.36], [10.37, 6.54, 8.12], [5.51, 6.38, 0.82], [3.24, 9.05, 8.69], [1.75, 8.89, 2.68], [9.74, 3.64, 1.38], [1.7, 10.18, 0.15], [9.45, 0.53, 7.56], [0.47, 6.65, 5.52], [7.38, 5.25, 9.79], [0.43, 4.92, 10.09], [5.01, 6.62, 8.81], [3.76, 3.88, 8.42], [8.75, 6.65, 4.07], [3.19, 0.78, 2.16], [2.89, 5.62, 10.4], [9.73, 8.73, 9.28], [1.18, 7.39, 9.93], [7.93, 5.77, 1.73], [5.0, 8.36, 6.62], [8.57, 10.06, 0.88], [0.0, 2.31, 6.26], [1.44, 0.43, 8.2], [0.45, 6.52, 3.02], [9.07, 3.59, 8.18], [7.31, 3.53, 1.0], [8.45, 1.56, 1.95], [3.89, 1.44, 8.38], [6.47, 7.49, 3.46], [3.5, 8.21, 0.71], [6.75, 0.01, 3.46], [9.65, 8.8, 6.35], [7.55, 7.29, 5.9]], "O": [[0.35, 0.52, 2.2], [6.22, 9.4, 1.51], [9.57, 7.65, 1.23], [2.59, 2.83, 6.09], [5.07, 2.61, 6.16], [0.89, 10.52, 5.59], [7.37, 7.87, 10.22], [1.98, 2.28, 10.1], [3.41, 6.59, 2.51], [1.0, 4.47, 4.56], [6.76, 4.3, 7.17], [5.44, 4.95, 2.83], [6.67, 2.65, 9.22], [10.26, 1.22, 10.36], [2.82, 6.53, 7.62], [6.73, 10.03, 5.83], [6.02, 1.18, 1.03], [4.34, 8.99, 3.41], [7.46, 9.08, 7.97], [10.32, 8.75, 3.81], [9.09, 0.24, 4.63], [5.05, 2.62, 3.06], [6.55, 3.86, 4.49]], "Si": [[2.37, 8.74, 10.2], [7.53, 0.51, 4.92], [6.75, 8.61, 6.6], [3.28, 8.24, 2.44], [9.34, 6.53, 2.44], [8.75, 8.57, 0.13], [3.83, 6.54, 0.91], [9.7, 0.69, 1.2], [6.18, 2.6, 0.15], [10.19, 9.78, 5.04], [7.44, 3.99, 8.62], [7.24, 0.18, 1.77], [9.37, 7.27, 5.6], [3.49, 2.6, 9.62], [1.13, 3.53, 5.94], [9.08, 2.15, 7.01], [3.82, 2.66, 7.14], [5.93, 9.11, 3.07], [1.08, 6.22, 7.04], [9.06, 9.48, 7.84], [3.68, 5.47, 8.86], [4.09, 7.79, 7.95], [6.53, 3.22, 5.96], [6.36, 6.65, 9.99], [0.44, 0.77, 6.89], [10.36, 4.75, 8.47], [1.83, 10.51, 1.9], [1.14, 0.88, 9.84], [4.38, 1.79, 1.82], [3.08, 0.0, 7.88], [6.36, 6.19, 2.3]]}}, "density": {"method": "The volume that VASP's r²SCAN+rVV10 gave after the learned potential's quench.", "known_error": "It was 4% from the measured density (root mean square) in 45 oxide glasses and dense films.", "g_per_cm3": 2.57}, "thermal_conductivity": {"method": "Calculated by the harmonic theory of Allen and Feldman, in r²SCAN+rVV10 without spin, by our plane-wave PAW DFT code. That relaxed the cell's atoms again at its volume, to 0.003 eV/Å, and found its force constants by perturbation theory, at 500 eV and Γ. They were interpolated to 4×4×4 wavevectors, with the long-ranged forces of the Born charges. A mode's diffusivity sums its couplings to the others by the heat flux, and we gave that sum's delta function a Gaussian's standard deviation of 1.9 meV, which is four spacings of the lower half of the modes. The modes have Bose–Einstein statistics, and the structure is frozen at every temperature. Anharmonicity, the long free paths of sound waves, any electrons' heat and a film's interfaces are left out.", "known_error": "It usually reads low, and it failed its check on films. For about 55 bulk oxide glasses at room temperature, it gave a median 0.8 of the measured value, and 0.65 to 1.1 for eight in ten. About a quarter of those were measured as diffusivities, which we multiplied by our own heat capacities. For 19 oxide and nitride films the median was 0.8 too, but that range was 0.5 to 1.6, and it predicted the changes between one laboratory's films no better than assuming none. In–Zn and In–Ga–Zn oxides read 0.45 to 0.75, and no oxide of Hf or Zr could be checked. Other temperatures are nearly unchecked, and the cold values can be much lower still, as Si₃N₄'s was at 100 K.", "at_300_k_w_per_m_k": 1.0, "along_x_y_and_z_at_300_k_w_per_m_k": [1.13, 1.06, 0.819], "by_temperature_w_per_m_k": {"100 K": 0.393, "150 K": 0.608, "200 K": 0.775, "250 K": 0.904, "300 K": 1.0, "400 K": 1.14, "500 K": 1.23, "600 K": 1.29}}, "dielectric_response": {"method": "Perturbation theory in r²SCAN+rVV10 by our DFT code, on a shifted 2×2×2 mesh, with the ions' part from the harmonic modes at Γ. One soft mode can dominate that part in a cell.", "known_error": "These weren't themselves checked against measurements. In 356 oxide cells both constants were a median 2% above those of a method in VASP, whose static constant erred by about 25% against measured oxides. That one was 1.6 to 1.8 times too high for five of nine films with much La or Zr, and only 0.4 to 0.6 of the four highest measured constants, those of Nb₂O₅, SrTa₂O₆, LaLuO₃ and a bismuth borate.", "electronic_dielectric_constant": 3.17, "static_dielectric_constant": 5.98, "mean_born_charges_e": {"B": 2.02, "N": -2.14, "O": -1.84, "Si": 3.19}}, "notes_on_the_results": {"caution": ["In this cell, as last relaxed in r²SCAN+rVV10 by our DFT code, boron has only two neighbours within 2 Å at 2 of 10 sites. The learned potential's fast quench often leaves such atoms, which a real glass needn't have. In r²SCAN+rVV10, cells with them typically have a harmonic mode at 1,800 to 2,100 cm⁻¹, which cells without them lack."]}, "run_times": ["r²SCAN+rVV10 relaxation, perturbation theory with a field and Allen–Feldman sums in our DFT code (100 atoms): 369 s on 16 vCPUs (AMD EPYC)."]}